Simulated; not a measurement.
{"series": "Bi in place of P at the dislocations of BP", "what_changes": "the dislocation", "about": "These values are gathered from the members' own records, and the series may have further members that aren't given here. A pair of members is compared in the methods that have both. The methods disagree on it if two put it in opposite orders, each by more than any stated margin, and it's otherwise too close to tell if one is within that margin. Signs are counted likewise. A percentage is null where the mean size is within the margin. Agreement between methods doesn't show that they're right.", "quantities": [{"quantity": "the binding energy at the best place found, with the Fermi level at mid-gap unless a note says otherwise, in eV (positive for attraction)", "methods_and_checks": ["Plane-wave PAW DFT, on periodic arrays of dislocations 1 to 4 nm apart. r²SCAN relaxed the structures, and the other methods are single points. This kind of calculation missed its small check against measurements. In Si, r²SCAN binds neutral O 44% and neutral B 90% more strongly than measured, and neutral Au 53% more weakly, though measurements average over sites. A weaker check of sites, mostly against images of nitride alloys, passed with 9 of 10: in eight cases in GaN, AlN and diamond (four from one experiment) r²SCAN puts the solute on the observed side of the core, as its size alone would, and in GaN it picks the dislocation that gathers more Al, but not the one that gathers more Mg. Binding energies in other hosts, and the charge levels, are unchecked."], "members": [{"member": "30° Shockley partial (B core)", "r²SCAN": 0.91, "HSE06": 0.9, "dielectric-dependent r²SCAN hybrid": 0.91}, {"member": "30° Shockley partial (P core)", "r²SCAN": 0.76, "HSE06": 0.75, "dielectric-dependent r²SCAN hybrid": 0.76}], "agreement": {"margin": 0.03, "all methods": {"on_each_member's_sign": {"agree": 2, "disagree": 0}, "on_each_pair's_order": {"agree": 1, "disagree": 0}}, "HSE06 against r²SCAN": {"on_each_member's_sign": {"agree": 2, "disagree": 0}, "on_each_pair's_order": {"agree": 1, "disagree": 0}, "mean_difference": -0.01, "mean_absolute_difference_as_percent_of_the_mean_size": 1.2, "mean_absolute_difference_in_changes_between_members_as_percent_of_their_mean_size": 0.0}, "dielectric-dependent r²SCAN hybrid against r²SCAN": {"on_each_member's_sign": {"agree": 2, "disagree": 0}, "on_each_pair's_order": {"agree": 1, "disagree": 0}, "mean_difference": 0.0, "mean_absolute_difference_as_percent_of_the_mean_size": 0.0, "mean_absolute_difference_in_changes_between_members_as_percent_of_their_mean_size": 0.0}}}]}